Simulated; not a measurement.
{"formula": "Rb3HgCl5", "space_group": "I4/mcm", "property": "spin–orbit splittings at the band edges", "method": {"name": "r²SCAN with spin–orbit coupling", "program": "dft", "known_error": "In our tests on 11 semiconductors with no atom heavier than tellurium, r²SCAN's split-off energies were typically 5% under the measured ones (in Carrier and Wei, arXiv:cond-mat/0403409), while its gaps are usually too narrow, and its spin splittings have had only one test against measurement (Sakano et al., arXiv:1205.3005)."}, "notes": ["The bands, and so the gap, were made self-consistent with spin–orbit coupling, with no atom moved.", "The crystal has an inversion, which with time reversal keeps every level twofold, so no band's spins are split.", "Coordinates of k are in the reciprocal axes of the conventional cell.", "The remaining notes are on the crystal's structure and ground state.", "The gap of a halide in r²SCAN+rVV10 is typically 25 to 35% too narrow, by our tests."], "structure": {"cell": {"a": 8.563, "c": 15.047}, "sites": [["Rb", "4a", 0, 0, 0.25], ["Rb", "8h", 0.1526, 0.6526, 0], ["Hg", "4b", 0, 0.5, 0.25], ["Cl", "4c", 0, 0, 0], ["Cl", "16l", 0.1604, 0.6604, 0.3535]], "relaxed_in": "r²SCAN+rVV10", "starting_structure": "a calculated one from the Alexandria database"}, "values": {"r²SCAN_gap_without_the_coupling_eV": 3.01, "r²SCAN_gap_with_the_coupling_eV": 3.02, "valence_top_at": "zone-boundary point k = (0, 0, 1)", "conduction_bottom_at": "Γ", "valence_spin_splitting_meV": 0, "valence_spin_splitting_coefficient_α_eV_Å": 0, "conduction_spin_splitting_meV": 0, "conduction_spin_splitting_coefficient_α_eV_Å": 0}, "ground_state": {"method": "r²SCAN+rVV10", "program": "dft", "energy_above_hull_meV_per_atom": 28, "magnetic_order": "none"}, "notes_on_the_results": {"notes": ["Without the coupling, the valence edge at the zone-boundary point k = (0, 0, 1) has three levels within 108 meV. With it, the second pair of levels there lies 86 meV lower than the first, and the third 138 meV lower. The closest fit to one threefold level has a split-off energy of 64 meV. That doesn't count as a value, since without the coupling another level lies only 109 meV beyond them, and may be among those pairs.", "Without the coupling, the conduction edge isn't a threefold level that lies clear of the other bands, so it gets no split-off energy."]}, "run_times": {"this_property": ["r²SCAN single point, 2 runs (18 atoms): 8 s (16 k-points) and 14 s (75 k-points) on 4 vCPUs (Intel Xeon).", "r²SCAN single point with band energies (18 atoms, 16 k-points, bands at 38 k-points): 23 s on 16 vCPUs (Intel Xeon).", "r²SCAN single point with band energies, 2 runs (18 atoms, 16 k-points): 16 s (bands at 12 k-points) and 16 s (bands at 6 k-points) on 4 vCPUs (Intel Xeon).", "r²SCAN+SOC single point with band energies (18 atoms, 16 k-points, with a search for the band edges over many further k-points): 37 s on 16 vCPUs (Intel Xeon).", "Together these used 20 vCPU-minutes."]}}